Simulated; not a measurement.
{"formula": "Zr2CoIrSb2", "space_group": "Pm", "property": "band gap", "method": {"name": "HSE06, without phonons or spin–orbit coupling, but for the values that name the coupling", "program": "dft", "known_error": "In our tests on eight compounds of Cr, Fe, Co or Ni without moments, HSE06's gap was always wider than the measured one, by 0.5 to 2.3 eV, about as much as it lay above plain r²SCAN's."}, "notes": ["In our tests on eight semiconductors of Ru or Ir, HSE06's gaps were 0.3 eV wider than measured on average, and r²SCAN's were the nearer in six.", "The change that spin–orbit coupling makes to the gap is from HSE06 made self-consistent with it.", "HSE06's band edges weren't searched for again with the coupling, so its gap with that may really be narrower.", "Coordinates of k are in the reciprocal axes of the conventional cell.", "The remaining notes are on the crystal's structure and ground state.", "r²SCAN puts the magnetic metals Cr, Fe and Co too low in energy beside many of their compounds, so one that has been made can seem unstable, most of all where that element is among its competing phases."], "caution": "The crystal's structure or ground state is in some doubt; see the notes after the results.", "structure": {"cell": {"a": 7.61, "b": 4.386, "c": 14.544, "beta": 99.89}, "sites": [["Zr", "1a", 0, 0, 0], ["Zr", "1a", 0.2426, 0, 0.7509], ["Zr", "1a", 0.4919, 0, 0.5027], ["Zr", "1a", 0.7466, 0, 0.2433], ["Zr", "1b", 0.0054, 0.5, 0.5039], ["Zr", "1b", 0.2457, 0.5, 0.2436], ["Zr", "1b", 0.5006, 0.5, 0.0037], ["Zr", "1b", 0.758, 0.5, 0.7553], ["Co", "1a", 0.1856, 0, 0.5651], ["Co", "1a", 0.6871, 0, 0.0613], ["Co", "1a", 0.939, 0, 0.8159], ["Co", "1b", 0.1857, 0.5, 0.0607], ["Ir", "1a", 0.4341, 0, 0.3103], ["Ir", "1b", 0.4372, 0.5, 0.815], ["Ir", "1b", 0.6871, 0.5, 0.5656], ["Ir", "1b", 0.9358, 0.5, 0.3109], ["Sb", "1a", 0.1236, 0, 0.3795], ["Sb", "1a", 0.371, 0, 0.1189], ["Sb", "1a", 0.6331, 0, 0.8792], ["Sb", "1a", 0.8817, 0, 0.63], ["Sb", "1b", 0.1198, 0.5, 0.8786], ["Sb", "1b", 0.3669, 0.5, 0.6257], ["Sb", "1b", 0.6237, 0.5, 0.3756], ["Sb", "1b", 0.873, 0.5, 0.1188]], "relaxed_in": "r²SCAN", "starting_structure": "a calculated one from the Open Quantum Materials Database"}, "values": {"band_gap_eV": 1.4, "gap_type": "indirect", "valence_top_at": "Γ", "conduction_bottom_at": "zone-boundary point k = (0.5, 0.5, −0.5)", "least_direct_gap_eV": 1.56, "least_direct_gap_at": "Γ", "band_gap_with_spin_orbit_eV": 1.28, "least_direct_gap_with_spin_orbit_eV": 1.44}, "ground_state": {"method": "r²SCAN", "program": "dft", "energy_above_hull_meV_per_atom": 19, "band_gap_eV": 1.13, "band_gap_with_spin_orbit_eV": 1.01, "magnetic_order": "none"}, "notes_on_the_results": {"notes": ["The remaining notes are on the crystal's structure and ground state.", "The ground state's band edges weren't searched for again with spin–orbit coupling, so its gap with that may be too wide."]}, "run_times": {"this_property": ["HSE06 single point with band energies (24 atoms, 36 k-points, bands at 5 k-points): 82 s on 32 vCPUs (Intel Xeon).", "HSE06 single point with band energies (24 atoms, 8 k-points, bands at 1 k-point): 33 s on 16 vCPUs (AMD EPYC).", "HSE06+SOC single point with band energies (24 atoms, 8 k-points, bands at 1 k-point): 2.2 min on 32 vCPUs (AMD EPYC).", "Together these used 2.1 vCPU-hours."]}}